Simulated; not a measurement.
{"formula": "Sr4LaTi5O15", "space_group": "C2/m", "property": "Bader charges", "method": {"name": "r²SCAN+U (U = 1.4 eV on Ti), with Bader's analysis of the density", "program": "our DFT code", "known_error": "In our tests on over 100 crystals, our DFT code's and VASP's mean charges of an element differed by 0.01 e in the median, and by about 0.3 e at most, in perchlorates, where our DFT code's match a calculation with all the electrons."}, "notes": ["A Bader charge is not an oxidation state: in a salt it's usually smaller, and in an alloy it also counts how the atoms share the space.", "Our own script averages the atoms' charges, and gives any maximum of the density on a bond between two like atoms of a non-metal or metalloid to those atoms.", "Electrons between the atoms, as in an electride, count as an atom's unless the density has a maximum there.", "The remaining notes are on the crystal's structure and ground state.", "r²SCAN+U can choose the wrong magnetic order, or give one to a crystal that really has none."], "caution": "The crystal's structure or ground state is in some doubt; see the notes after the results.", "values": {"mean_charges_e": {"Sr": 1.63, "La": 2.17, "Ti": 2.32, "O": -1.35}, "mean_basin_volumes_Å3": {"Sr": 15.7, "La": 17.6, "Ti": 6.7, "O": 12.5}}, "structure": {"cell": {"a": 16.623, "b": 5.541, "c": 6.785, "beta": 105.8}, "sites": [["Sr", "4i", 0.2002, 0, 0.8], ["Sr", "4i", 0.3995, 0, 0.5994], ["La", "2a", 0, 0, 0], ["Ti", "2c", 0, 0, 0.5], ["Ti", "4i", 0.2006, 0, 0.302], ["Ti", "4i", 0.3992, 0, 0.0995], ["O", "2b", 0, 0.5, 0], ["O", "4f", 0.25, 0.25, 0.5], ["O", "4i", 0.0988, 0, 0.3972], ["O", "4i", 0.2992, 0, 0.1959], ["O", "8j", 0.049, 0.2471, 0.7044], ["O", "8j", 0.1466, 0.2465, 0.0997]], "relaxed_in": "r²SCAN+U (U = 1.4 eV on Ti)", "starting_structure": "a calculated one from the Materials Project"}, "ground_state": {"method": "r²SCAN+U", "program": "our DFT code", "energy_above_hull_meV_per_atom": 2, "magnetic_order": "ferromagnetic", "kind_of_order_is_decided_in_this_method": false}, "notes_on_the_results": {"notes": ["The remaining notes are on the crystal's structure and ground state.", "The magnetic order is undecided, since the lowest states are too close to rank with confidence.", "The ground state's Fermi level lies about 0.4 eV above a gap of about 2.5 eV, with 1 electron between them for every 25 atoms. A functional without exact exchange, or a high symmetry, can spread out a carrier that the real crystal traps.", "The crystal comes out as a metal with its U, which suits insulators: a U favours moments, and an order of charges or orbitals that would open a gap can be missed."]}, "run_times": {"this_property": ["Our DFT code, r²SCAN+U single point with Bader charges (25 atoms, 324 k-points, spin-polarised): 92 s on 16 vCPUs (AMD EPYC)."]}}